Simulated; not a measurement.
{"step": "Ru(CH3C(CH)C(CH2)CH3)(CO)3* → Ru(CO)3* + CH3C(CH)C(CH2)CH3*", "face": "Ru(0001)", "about": "Part of a network of reactions for the thermal atomic layer deposition of Ru on itself. The slab was cut from the crystal at rev-vdW-DF2's lattice (a = 2.711, c = 4.276 Å), and is 6.4 Å thick, with its lowest 50% of atoms held. In rev-vdW-DF2's tests of this slab with Cl, CO and an adatom, a finer k-mesh than the energies' moved an energy of adsorption by up to 0.01 eV (0.5%), a wider cell (where the site was the same) by 0.01 eV (0.6%), and more held layers by 0.07 eV (3.3%), where the percentages are of those energies' mean size.", "method": "Plane-wave PAW DFT in our DFT code. rev-vdW-DF2 made the structures and vibrations, from starts that learned potentials proposed, and r²SCAN+rVV10, optB88-vdW and RPBE are single points on those structures. optB88-vdW is close kin to rev-vdW-DF2, so their agreement shows little, and RPBE has no dispersion, so it binds large fragments too weakly. A star marks what is adsorbed. Each fragment is alone in its cell on a clean face, where a film that grows is crowded and rough. Energies are electronic, with no zero-point energy unless they say so. The slab is Ru100, with its lowest 50 atoms held, in a cell of 1.59 nm² by 25 Å, with a dipole correction. Its k-mesh is 2×2 shifted for structures and 3×3 shifted for energies, which are extrapolated from a Gaussian smearing of 0.2 eV. Each energy had a search for lower electronic states. rev-vdW-DF2's also tested for a magnet, and the other methods have spin only where it found one. Wavenumbers are with the slab held still, so by the reduced mass the stretch of a bond to one of its atoms is too low, by up to about half where that atom is much the lighter. Reactants and products are each at their lowest found, and apart, from runs that aren't among those timed here. Atoms count as bonded within 1.22 times the sum of their covalent radii plus 0.1 Å, and hollows of different stacking aren't told apart.", "search": "The learned potential PET-MAD began 32 scans, and refined the lowest, which it also tried at 24 other places. Another learned potential climbed from 32 copies of the lowest tops. DFT tried 1 of the lowest paths, and a lower one may exist. Moves between sites and conformers are taken to be faster than the step. One calculator jumped between all these structures, which is the likely cause of any warning on its trajectory's energy.", "known_errors": ["Against 15 barriers of small molecules on Ru, Rh, Ir and NiAl, derived from measurements (three are those of functionals that match molecular beams, one of them RPBE), the mean absolute error was 0.41 eV (46% of the mean size) in rev-vdW-DF2, 0.50 (55%) in r²SCAN+rVV10, 0.35 (39%) in optB88-vdW and 0.16 (18%) in RPBE. On average rev-vdW-DF2 put the 7 from the gas 0.56 eV (77%) too low, the 5 splittings on the surface 0.29 eV (31%) too low and the 3 recombinations 0.28 eV (22%) too high. In rev-vdW-DF2, 29 differences between them of over 0.2 eV (0.87 on average) were 58% off, and 86% had the right sign. So rev-vdW-DF2 missed our pass mark (0.2 eV and 25%, with differences under 50% off and 85% right in sign). RPBE met it. Trends between faces are barely tested. No measured case had a halogen, a precursor or a large ligand, or was on Mo or a silicide.", "In all 26 whole reactions that were checked against tabulated enthalpies (of metal halides, carbonyls and RuO₄), all four methods put the way from the gaseous precursor to the film too far uphill, by a mean 1.6 to 1.9 eV a molecule (47% to 57% of the mean size). Their spread doesn't show this error, and how it's shared among the steps is unknown.", "A random 162 steps were searched again on PET-MAD alone, about three times as hard and from another seed. In rev-vdW-DF2 its top was over 0.1 eV lower (about 14% of a typical barrier) in 24, and that much higher in 11. Only 10 of the lower ones were converged saddles that lead to the products, and those were at most 0.5 eV lower.", "As a test of the program alone, VASP made r²SCAN+rVV10 single points on the same structures for 1099 steps of smaller fragments without spin. Its barriers differed from our DFT code's by a mean 0.004 eV (0.6% of their mean size), and by at most 0.03."], "outcome": "The top is a saddle that was converged on DFT's forces, with a negative curvature along its mode. DFT relaxations from its two sides gave the structures before and after it. Those could stop at 0.05 eV/Å, so either may be a shelf and no true minimum.", "top_above_the_reactants_eV": {"rev-vdW-DF2": 0.07, "r²SCAN+rVV10": 0.11, "optB88-vdW": -0.02, "RPBE": -0.09, "range": "0.20 eV, of values near zero (0.13 eV without RPBE)"}, "reaction_energy_eV": {"rev-vdW-DF2": -0.63, "r²SCAN+rVV10": -0.69, "optB88-vdW": -0.53, "RPBE": -0.53, "range": "0.16 eV, 27% of their mean size (0.16 eV without RPBE)", "signs": "agree"}, "rates": {"about": "By transition-state theory, at kT/h over the highest in free energy of the top and the two sides, with no tunnelling, diffusion or count of equivalent paths. Where two fragments meet, a constant is per site, and is to be multiplied by both coverages. The adsorbate's atoms vibrate harmonically on a rigid slab, with imaginary modes and those under 50 cm⁻¹ raised to that, which understates the entropy of what is loosely bound.", "°C": [200, 300, 400], "forward": {"rev-vdW-DF2_zero_point_change_to_the_top_eV": 0.01, "rev-vdW-DF2_prefactor_over_the_top_at_300_°C_per_s": "4.9e+12", "log10_rate_constant_per_s": {"rev-vdW-DF2": [11.8, 12.0, 12.1], "r²SCAN+rVV10": [11.4, 11.6, 11.8], "optB88-vdW": [12.7, 12.7, 12.7], "RPBE": [13.0, 13.1, 13.1], "range": [1.6, 1.5, 1.3], "range_without_RPBE": [1.3, 1.1, 0.9]}}, "backward": {"rev-vdW-DF2_zero_point_change_to_the_top_eV": 0.07, "rev-vdW-DF2_prefactor_over_the_top_at_300_°C_per_s": "8.3e+13", "log10_rate_constant_per_s": {"rev-vdW-DF2": [5.8, 7.2, 8.2], "r²SCAN+rVV10": [4.7, 6.3, 7.5], "optB88-vdW": [7.7, 8.8, 9.6], "RPBE": [7.9, 9.1, 10.0], "range": [3.2, 2.8, 2.5], "range_without_RPBE": [3.0, 2.5, 2.1]}}}, "in_rev-vdW-DF2": {"apart": {"Ru(CH3C(CH)C(CH2)CH3)(CO)3*": "Ru to 3 Ru; C to 3 Ru (×2); C to 1 Ru (×3); O to 1 Ru", "Ru(CO)3*": "Ru to 3 Ru; C to 3 Ru; C to 1 Ru (×2)", "CH3C(CH)C(CH2)CH3*": "C to 3 Ru; H to 1 Ru (×2); C to 1 Ru (×2); C to 2 Ru"}, "along_the_path": {"before": {"eV_against_the_top_on_the_structures_mesh": -0.04, "parting_Ru1–C2_Å": 2.39, "bonded": "Ru to 3 Ru; C to 3 Ru; C to 1 Ru (×4)"}, "top": {"eV_against_the_top_on_the_structures_mesh": 0.0, "parting_Ru1–C2_Å": 2.8, "bonded": "Ru to 3 Ru; C to 3 Ru; C to 1 Ru (×4)"}, "after": {"eV_against_the_top_on_the_structures_mesh": -0.23, "parting_Ru1–C2_Å": 3.79, "bonded": "Ru to 3 Ru; C to 3 Ru; H to 1 Ru; C to 1 Ru (×3); C to 2 Ru; O to 1 Ru"}}, "at_the_top": {"bonds_to_the_slab_Å": {"Ru1–Ru(s)": [2.68, 2.73, 2.76], "C2–Ru(s)": [2.05, 2.23, 2.32], "C4–Ru(s)": [2.21], "C9–Ru(s)": [2.37], "C10–Ru(s)": [2.21], "C17–Ru(s)": [2.08]}, "own_bonds_Å": {"C2–H3": 1.15, "C2–C4": 1.45, "C4–C5": 1.51, "C4–C9": 1.48, "C9–C10": 1.43, "C9–C13": 1.51, "Ru1–C17": 2.0, "C17–O18": 1.19, "Ru1–C19": 1.87, "C19–O20": 1.16, "Ru1–C21": 1.89, "C21–O22": 1.16}, "bader_charge_e": -0.78, "bader_charges_e": {"Ru1": 0.53, "C2": -0.41, "C4": -0.07, "C5": 0.03, "C9": -0.07, "C10": -0.15, "C13": 0.0, "C17": 0.72, "O18": -1.11, "C19": 0.91, "O20": -1.11, "C21": 0.89, "O22": -1.11}, "work_function_eV": {"clean": 5.29, "with_it": 5.12}, "d_band_centre_of_the_bonded_atoms_when_clean_eV": -1.46, "largest_move_of_a_slab_atom_Å": 0.1, "wavenumbers_cm-1": "30i 27 48 52 66 68 86 86 100 143 149 174 197 219 232 293 314 320 335 359 370 371 390 419 431 440 455 489 500 509 545 550 572 711 729 805 882 916 958 963 982 996 1064 1164 1209 1281 1314 1351 1358 1371 1409 1420 1426 1446 1731 1929 1973 2470 2720 2913 2927 2969 2985 3010 3013 3064", "structure_Å": "Ru1 0.00 0.00 2.24; C2 2.71 -0.11 1.54; H3 2.76 0.96 1.94; C4 3.72 -0.93 2.18; C5 4.67 -0.28 3.17; H6 4.29 -0.42 4.20; H7 4.75 0.80 2.97; H8 5.68 -0.70 3.11; C9 3.57 -2.40 2.24; C10 2.31 -3.08 2.24; H11 2.30 -4.09 2.65; H12 1.40 -2.50 2.41; C13 4.75 -3.17 2.77; H14 4.59 -4.26 2.72; H15 4.94 -2.91 3.83; H16 5.72 -2.94 2.26; C17 -0.04 1.99 2.12; O18 -0.14 2.94 2.83; C19 -1.66 -0.17 3.07; O20 -2.68 -0.26 3.62; C21 0.87 -0.29 3.89; O22 1.40 -0.47 4.91; Ru(s) -1.25 -0.76 -0.01; Ru(s) 1.48 -0.73 0.02; Ru(s) 0.13 1.66 0.07; Ru(s) 4.24 -0.74 0.04; Ru(s) 2.88 1.63 0.02; Ru(s) 2.85 -3.11 0.10"}}, "notes": ["Whatever has over nine atoms other than H is in a wider cell than the rest. Each energy is taken against its own cell's clean slab.", "In RPBE the top lies below the reactants or the products, so the barrier is only the rise to the higher of those."], "notes_on_the_results": {"doubts": ["Ru(CO)3* has a ligand that touches its Ru only by another atom than the usual C, which is 2.60 Å away."]}, "run_times": ["a search for a fragment's poses with the learned potential PET-MAD (122 atoms): 859 s on 16 vCPUs (AMD EPYC).", "a search for a step's saddles with the learned potential PET-MAD (122 atoms): 1,802 s on 16 vCPUs (AMD EPYC).", "rev-vdW-DF2 search for a saddle and its ends in our DFT code, with the learned potential PET-MAD choosing the steps (122 atoms): 746 s on 16 vCPUs (AMD EPYC).", "rev-vdW-DF2 relaxation of a slab in our DFT code (100 atoms): 82 s on 16 vCPUs (AMD EPYC).", "rev-vdW-DF2 single point on a slab in our DFT code, with a search for lower electronic states, 3 runs (100 to 122 atoms): 47 to 785 s each on 16 vCPUs (AMD EPYC).", "r²SCAN+rVV10 single point on a slab in our DFT code, with a search for lower electronic states, 2 runs (100 to 122 atoms): 266 to 422 s each on 16 vCPUs (AMD EPYC).", "optB88-vdW single point on a slab in our DFT code, with a search for lower electronic states, 2 runs (100 to 122 atoms): 78 to 117 s each on 16 vCPUs (AMD EPYC).", "RPBE single point on a slab in our DFT code, with a search for lower electronic states, 2 runs (100 to 122 atoms): 54 to 92 s each on 16 vCPUs (AMD EPYC).", "searches for saddles and their ends with a learned potential, and not DFT (122 atoms): 32 s on one shared H100.", "rev-vdW-DF2 force constants of an adsorbate by finite differences in our DFT code, 4 runs (122 atoms): 996 to 1,228 s each on 16 vCPUs (AMD EPYC)."]}